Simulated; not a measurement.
{"material": "amorphous Ge₀.₇Si₀.₃O₂ on monolayer WSe₂", "family": "amorphous insulators on monolayer channels", "design": {"channel": "WSe2", "host": "Ge", "guest": "Si", "share": 0.3, "nitrogen": 0}, "what": "one periodic stack of amorphous Ge₀.₇Si₀.₃O₂ and monolayer WSe₂, with two interfaces", "formula": "W12Ge32H8O96Se24Si14", "method": "A stack is periodic, with one perfect trigonal prismatic sheet of 12 formula units between the two faces of a film of the insulator. The film was melted and quenched alone by the learned potential PET-MAD, with every mass set to 25 u, and four hydrogens on each face, which extra anions balance (two H₂O in an oxide). Restraints kept it within 21 Å, the anions apart, and each hydrogen on an anion near its face. That potential, with D3's dispersion, laid the sheet on the film and set the stack's height. Then r²SCAN+rVV10 relaxed its atoms for up to about eight steps at Γ, and r²SCAN at one other k-point lined up the sheet and the film's middle by the potentials at their atoms. The insulator's edges are medians over 6 cells of the glass alone, which PET-MAD quenched and r²SCAN relaxed. They are from PBE0 with 1/ε∞ of exact exchange, in one snapshot of PET-MAD's zero-point and 300 K vibrations. The sheet is cut from the 2H crystal, as r²SCAN+rVV10 relaxes that. Its edges are the free sheet's in HSE06, each moved as spin–orbit coupling moves r²SCAN's. The code is our DFT code, but for the crystal, the spin–orbit shifts and the glass's ε∞, which are VASP's. VASP is version 6.6.1, in our patched build r9 for the channel, and its unpatched build for the permittivity. Stacks and cells of the glass are tested by their structures, with limits of our own, and those that fail are left out of the means. A stack fails if its film flew apart in the melt, if its film is polarised, if it holds a molecule of N₂, or if it partly crystallised. A cell of the glass fails for either of the last two reasons, and also counts as partly crystallised if neighbouring cations' bond-order vectors q₆ overlap by over 0.5 on average. One with a bond between two anions is also run in r²SCAN on 2×2×2 k-points, and fails unless it has a gap of at least 0.5 eV there. Any that fail several tests are counted under only one. The method's own check against measurements was made without these tests. A film counts as polarised if its ions' formal charges, such as −2 for O, add up to a dipole of over 15 e Å, or if its potential varies by over 1 eV with depth. That potential is r²SCAN's at the atoms, less the bulk glass's, averaged over each of six layers 3 Å deep, and without the part that the two surfaces share in the median of this design's films.", "check_against_measurements": {"summary": "This method failed its check, against 20 barriers for holes by photoemission on MoS₂ and WS₂ of one or more layers. A change of insulator was 1.31 eV off (root mean square), where 0.5 was allowed and predicting no change gives 1.28. The values were 1.0 eV off, and the worst, one each of TiO₂ and ZnO, 2.5 eV. Three changes of channel on silica were 0.95 eV off, against 0.57. Six conduction edges by internal photoemission were from 0.4 eV too low to 1.4 eV too high. These figures are from before hydrogen was tethered to the anions in the melt. The channel's gap, which the barrier for electrons subtracts, is unchecked, as are the density, the permittivity and the bonds.", "properties": {}}, "caveats": ["A stack has a gap if r²SCAN gives it over 0.3 eV at its one k-point. The others are averaged in, and the mean is unsound if they are the majority.", "By our own rule, a cell is partly crystallised if its cations' strongest Bragg peak is over half a perfect crystal's. Glassy ones have 0.15 to 0.4 of it, and some lie between.", "The hybrid's gaps of these glasses can miss those of real films by about 2 eV either way. Silica's is 9.9 eV against a measured 8.9 (Afanas'ev and Stesmans, 2000).", "The quick quench leaves defects in some films, such as molecules of water, or silicon with under four anions."], "caution": "Some of these results are doubtful; see the notes after them.", "this_stack": {"electron_barrier_ev": 0.32, "hole_barrier_ev": 5.367, "r2scan_gap_at_one_k_point_ev": 1.79}, "mean_of_all_stacks": {"electron_barrier_ev": 0.354, "hole_barrier_ev": 5.329, "percent_with_a_gap": 100.0}, "stacks_in_the_mean": "9 of 16", "partly_crystallised": false, "strongest_bragg_peak_of_the_cations": 0.191, "closest_pair_across_without_hydrogen": {"atoms": "Se–O", "angstrom": 2.93}, "hydrogens_on_no_anion": 0, "oxygens_with_two_or_more_hydrogens": 2, "silicons_with_under_four_anions": 0, "quench_ps": 14.1, "structure_from_learned_potential": {"lattice_angstrom": [[11.424, 0.0, 0.0], [-5.712, 9.894, 0.0], [0.0, 0.0, 28.862]], "sites_fractional": [["W", 0.1784, 0.6723, 0.0565], ["Se", 0.8447, 0.3387, 0.9984], ["Se", 0.8458, 0.3403, 0.1138], ["W", 0.3453, 0.0061, 0.0566], ["Se", 0.0129, 0.6739, 0.9987], ["Se", 0.0112, 0.6722, 0.1137], ["W", 0.1768, 0.1714, 0.0557], ["Se", 0.8454, 0.8397, 0.9986], ["Se", 0.8446, 0.8393, 0.114], ["W", 0.3444, 0.5047, 0.056], ["Se", 0.0108, 0.172, 0.9982], ["Se", 0.0118, 0.1728, 0.1137], ["W", 0.5112, 0.839, 0.0566], ["Se", 0.1788, 0.506, 0.9987], ["Se", 0.1782, 0.5051, 0.1138], ["W", 0.5121, 0.3392, 0.0563], ["Se", 0.179, 0.0052, 0.9988], ["Se", 0.178, 0.0062, 0.1141], ["W", 0.6793, 0.6726, 0.0561], ["Se", 0.3452, 0.3384, 0.9984], ["Se", 0.343, 0.3373, 0.1129], ["W", 0.8452, 0.0062, 0.0564], ["Se", 0.5118, 0.6725, 0.9988], ["Se", 0.5115, 0.6714, 0.1135], ["W", 0.6786, 0.1734, 0.0567], ["Se", 0.3452, 0.8393, 0.9992], ["Se", 0.3446, 0.839, 0.1143], ["W", 0.8459, 0.5062, 0.0558], ["Se", 0.5123, 0.1727, 0.9994], ["Se", 0.5117, 0.1734, 0.1144], ["W", 0.0114, 0.8396, 0.0565], ["Se", 0.6784, 0.5057, 0.9983], ["Se", 0.6801, 0.5063, 0.1131], ["W", 0.0115, 0.3389, 0.056], ["Se", 0.6776, 0.006, 0.9991], ["Se", 0.6784, 0.006, 0.1141], ["Si", 0.9195, 0.5206, 0.4446], ["O", 0.3668, 0.2572, 0.6623], ["O", 0.333, 0.2933, 0.4163], ["Si", 0.4693, 0.222, 0.6906], ["Ge", 0.1084, 0.8993, 0.2685], ["O", 0.1075, 0.2291, 0.6954], ["O", 0.8432, 0.7605, 0.7815], ["O", 0.6256, 0.0259, 0.3967], ["O", 0.5592, 0.6554, 0.5343], ["Ge", 0.0183, 0.5264, 0.8425], ["O", 0.3562, 0.2011, 0.3246], ["O", 0.1033, 0.9002, 0.5255], ["O", 0.6841, 0.0588, 0.4921], ["Ge", 0.5529, 0.5426, 0.3471], ["O", 0.9335, 0.6446, 0.4767], ["Si", 0.6658, 0.1252, 0.5388], ["Ge", 0.6037, 0.354, 0.5328], ["O", 0.0596, 0.4338, 0.6974], ["O", 0.5282, 0.2621, 0.2494], ["Ge", 0.0229, 0.0625, 0.3274], ["Ge", 0.265, 0.7652, 0.6605], ["Si", 0.8587, 0.1395, 0.6189], ["O", 0.753, 0.5033, 0.7769], ["O", 0.0686, 0.0299, 0.2721], ["Ge", 0.8869, 0.3595, 0.6898], ["O", 0.8745, 0.4875, 0.6602], ["O", 0.4134, 0.9008, 0.4634], ["O", 0.1718, 0.8405, 0.6845], ["O", 0.9024, 0.5093, 0.2936], ["O", 0.7454, 0.7476, 0.5977], ["O", 0.2536, 0.7, 0.718], ["Si", 0.8513, 0.8701, 0.6303], ["Ge", 0.4361, 0.0284, 0.6124], ["O", 0.8411, 0.8012, 0.6812], ["O", 0.1565, 0.8331, 0.4357], ["O", 0.7481, 0.8239, 0.2614], ["Si", 0.8873, 0.6459, 0.7847], ["O", 0.9556, 0.6379, 0.8339], ["O", 0.2362, 0.4354, 0.6388], ["O", 0.5946, 0.4304, 0.3748], ["O", 0.1394, 0.3609, 0.4039], ["Ge", 0.5271, 0.9557, 0.347], ["O", 0.6522, 0.8446, 0.8169], ["Si", 0.6632, 0.9571, 0.78], ["O", 0.5242, 0.946, 0.7599], ["O", 0.5723, 0.3639, 0.7165], ["O", 0.5214, 0.3409, 0.48], ["O", 0.5011, 0.4792, 0.2917], ["Ge", 0.6256, 0.4425, 0.4348], ["O", 0.3107, 0.2021, 0.8726], ["O", 0.1642, 0.6341, 0.6232], ["Ge", 0.8742, 0.2562, 0.7919], ["O", 0.2786, 0.4117, 0.8314], ["O", 0.6954, 0.5241, 0.5504], ["O", 0.1268, 0.5418, 0.7968], ["O", 0.2419, 0.1938, 0.7762], ["Ge", 0.311, 0.4341, 0.4145], ["O", 0.8191, 0.3153, 0.7455], ["Ge", 0.4144, 0.0059, 0.7725], ["O", 0.4137, 0.5446, 0.3709], ["O", 0.9986, 0.4537, 0.4714], ["O", 0.0147, 0.2346, 0.6043], ["O", 0.3738, 0.083, 0.4075], ["Ge", 0.3429, 0.0663, 0.8744], ["O", 0.1669, 0.9208, 0.853], ["O", 0.2424, 0.8706, 0.7769], ["Ge", 0.3216, 0.9131, 0.4175], ["O", 0.445, 0.0809, 0.8264], ["O", 0.9117, 0.3188, 0.3605], ["O", 0.4802, 0.2632, 0.5745], ["O", 0.2682, 0.9888, 0.6044], ["O", 0.2854, 0.9795, 0.264], ["Si", 0.597, 0.4507, 0.7638], ["O", 0.4221, 0.8812, 0.6395], ["O", 0.7016, 0.2789, 0.529], ["O", 0.5365, 0.0813, 0.3098], ["O", 0.8954, 0.3553, 0.8411], ["O", 0.368, 0.0114, 0.924], ["Ge", 0.1009, 0.8929, 0.5864], ["O", 0.0187, 0.2408, 0.7843], ["Ge", 0.3344, 0.2962, 0.8223], ["O", 0.8148, 0.9889, 0.6364], ["O", 0.5846, 0.6025, 0.8601], ["O", 0.7436, 0.099, 0.8072], ["O", 0.8783, 0.085, 0.2234], ["O", 0.018, 0.9927, 0.7464], ["Ge", 0.0727, 0.512, 0.5261], ["Si", 0.6311, 0.6106, 0.5737], ["Ge", 0.5399, 0.6463, 0.4746], ["O", 0.5144, 0.0375, 0.5602], ["Si", 0.1606, 0.7668, 0.7343], ["Si", 0.7186, 0.8423, 0.3152], ["O", 0.2787, 0.4596, 0.7334], ["O", 0.0726, 0.2332, 0.3214], ["O", 0.995, 0.7823, 0.3116], ["Ge", 0.0963, 0.7722, 0.4913], ["Ge", 0.4045, 0.3356, 0.6078], ["O", 0.7477, 0.9396, 0.7374], ["O", 0.9877, 0.7236, 0.6017], ["Ge", 0.9044, 0.6506, 0.269], ["O", 0.0958, 0.583, 0.8962], ["O", 0.5014, 0.3577, 0.8056], ["O", 0.3573, 0.8541, 0.3657], ["O", 0.4027, 0.1046, 0.7295], ["O", 0.7608, 0.4138, 0.4397], ["O", 0.3666, 0.5284, 0.4653], ["Ge", 0.5574, 0.6697, 0.8094], ["O", 0.8177, 0.2086, 0.66], ["O", 0.1297, 0.4959, 0.3299], ["Ge", 0.8531, 0.8685, 0.7358], ["O", 0.6898, 0.7058, 0.3424], ["Ge", 0.5757, 0.4348, 0.2483], ["O", 0.171, 0.6899, 0.5207], ["Ge", 0.2903, 0.1556, 0.3807], ["O", 0.7732, 0.1255, 0.5737], ["Ge", 0.4249, 0.1298, 0.2878], ["Ge", 0.581, 0.946, 0.451], ["O", 0.5304, 0.1618, 0.6518], ["Si", 0.1735, 0.3924, 0.6904], ["O", 0.5169, 0.5109, 0.6112], ["O", 0.0255, 0.7658, 0.2269], ["Ge", 0.2628, 0.5146, 0.7883], ["Ge", 0.0924, 0.1648, 0.7509], ["O", 0.1667, 0.442, 0.5469], ["O", 0.5007, 0.4503, 0.1976], ["O", 0.5888, 0.8652, 0.3177], ["O", 0.004, 0.9567, 0.6092], ["Si", 0.164, 0.3516, 0.5906], ["O", 0.1154, 0.0467, 0.373], ["O", 0.9466, 0.4692, 0.5685], ["O", 0.747, 0.5637, 0.2418], ["O", 0.5739, 0.5821, 0.7613], ["O", 0.5961, 0.8029, 0.4492], ["O", 0.4045, 0.6677, 0.8013], ["O", 0.0035, 0.6739, 0.7469], ["Ge", 0.99, 0.5782, 0.6156], ["O", 0.8511, 0.9712, 0.3385], ["Si", 0.0666, 0.3447, 0.3541], ["O", 0.9801, 0.5802, 0.3931], ["O", 0.2583, 0.2892, 0.5763], ["O", 0.6483, 0.6033, 0.4459], ["Ge", 0.975, 0.4917, 0.3437], ["H", 0.8674, 0.1485, 0.2421], ["H", 0.7806, 0.9062, 0.2431], ["H", 0.9643, 0.0951, 0.2327], ["H", 0.5147, 0.5408, 0.1963], ["H", 0.6285, 0.6746, 0.8824], ["H", 0.1337, 0.8423, 0.873], ["H", 0.1318, 0.5296, 0.9092], ["H", 0.1798, 0.8917, 0.8211]]}, "structure_after_r2scan": {"lattice_angstrom": [[11.424, 0.0, 0.0], [-5.712, 9.894, 0.0], [0.0, 0.0, 28.862]], "sites_fractional": [["W", 0.1695, 0.6461, 0.0577], ["Se", 0.8354, 0.3116, 0.9997], ["Se", 0.8365, 0.3125, 0.1157], ["W", 0.3359, 0.9788, 0.0579], ["Se", 0.003, 0.6469, 0.0], ["Se", 0.0025, 0.6448, 0.1158], ["W", 0.1685, 0.1447, 0.0575], ["Se", 0.8362, 0.8122, 0.0], ["Se", 0.8352, 0.8119, 0.1162], ["W", 0.3355, 0.4774, 0.0574], ["Se", 0.0016, 0.1445, 0.9997], ["Se", 0.0026, 0.1454, 0.1154], ["W", 0.5017, 0.8124, 0.0577], ["Se", 0.169, 0.4788, 0.9999], ["Se", 0.1693, 0.4784, 0.1152], ["W", 0.5026, 0.3121, 0.0579], ["Se", 0.1685, 0.9776, 0.0003], ["Se", 0.169, 0.979, 0.116], ["W", 0.67, 0.6454, 0.0578], ["Se", 0.3358, 0.3109, 0.9995], ["Se", 0.3342, 0.3104, 0.1151], ["W", 0.8351, 0.9782, 0.0579], ["Se", 0.5029, 0.6457, 0.9999], ["Se", 0.502, 0.6452, 0.1149], ["W", 0.6692, 0.1459, 0.058], ["Se", 0.3357, 0.813, 0.9998], ["Se", 0.3354, 0.8121, 0.1159], ["W", 0.8368, 0.4789, 0.0575], ["Se", 0.5028, 0.1455, 0.0004], ["Se", 0.5025, 0.1459, 0.116], ["W", 0.0019, 0.8121, 0.0584], ["Se", 0.6694, 0.4785, 0.9997], ["Se", 0.6711, 0.4785, 0.1151], ["W", 0.0021, 0.3117, 0.0575], ["Se", 0.6686, 0.979, 1.0], ["Se", 0.6686, 0.9786, 0.1158], ["Si", 0.9255, 0.5288, 0.445], ["O", 0.3659, 0.2612, 0.6631], ["O", 0.3415, 0.3033, 0.417], ["Si", 0.4682, 0.2261, 0.6917], ["Ge", 0.1146, 0.9086, 0.2683], ["O", 0.1056, 0.2341, 0.6946], ["O", 0.8453, 0.7638, 0.7803], ["O", 0.6313, 0.0256, 0.3951], ["O", 0.5572, 0.6544, 0.5369], ["Ge", 0.0186, 0.5309, 0.8427], ["O", 0.3688, 0.2144, 0.3256], ["O", 0.1156, 0.9113, 0.5243], ["O", 0.6815, 0.0814, 0.4881], ["Ge", 0.5639, 0.5537, 0.3484], ["O", 0.9415, 0.6537, 0.4772], ["Si", 0.6705, 0.1332, 0.5387], ["Ge", 0.6109, 0.3627, 0.5353], ["O", 0.0585, 0.4392, 0.6946], ["O", 0.5348, 0.2717, 0.2496], ["Ge", 0.0322, 0.0747, 0.3265], ["Ge", 0.2694, 0.7725, 0.6604], ["Si", 0.8636, 0.1466, 0.6161], ["O", 0.7536, 0.5058, 0.7774], ["O", 0.0786, 0.0411, 0.272], ["Ge", 0.886, 0.3654, 0.6868], ["O", 0.8767, 0.4966, 0.6582], ["O", 0.4157, 0.8995, 0.4605], ["O", 0.1704, 0.8419, 0.6836], ["O", 0.905, 0.5184, 0.2937], ["O", 0.7489, 0.7571, 0.5988], ["O", 0.255, 0.7036, 0.7171], ["Si", 0.859, 0.8801, 0.6304], ["Ge", 0.4415, 0.0376, 0.6129], ["O", 0.8523, 0.8126, 0.6811], ["O", 0.1622, 0.839, 0.4338], ["O", 0.7632, 0.8225, 0.2645], ["Si", 0.8885, 0.6488, 0.784], ["O", 0.9601, 0.6458, 0.833], ["O", 0.2399, 0.4425, 0.6387], ["O", 0.6039, 0.4411, 0.377], ["O", 0.148, 0.3755, 0.4044], ["Ge", 0.5346, 0.962, 0.3445], ["O", 0.6513, 0.849, 0.8172], ["Si", 0.6604, 0.9589, 0.7795], ["O", 0.5217, 0.9508, 0.7607], ["O", 0.5712, 0.3677, 0.7176], ["O", 0.5287, 0.3469, 0.4823], ["O", 0.5162, 0.4929, 0.293], ["Ge", 0.6313, 0.4499, 0.4369], ["O", 0.3082, 0.2075, 0.873], ["O", 0.1704, 0.6442, 0.6219], ["Ge", 0.8732, 0.263, 0.7896], ["O", 0.2789, 0.4177, 0.831], ["O", 0.702, 0.5326, 0.553], ["O", 0.1267, 0.5482, 0.7963], ["O", 0.244, 0.2036, 0.7752], ["Ge", 0.3186, 0.4436, 0.4147], ["O", 0.8149, 0.3144, 0.7417], ["Ge", 0.4089, 0.0074, 0.7732], ["O", 0.4231, 0.5544, 0.3717], ["O", 0.0078, 0.464, 0.4711], ["O", 0.0192, 0.2454, 0.6018], ["O", 0.38, 0.0903, 0.4078], ["Ge", 0.33, 0.0648, 0.8745], ["O", 0.1485, 0.9357, 0.8488], ["O", 0.2379, 0.8711, 0.7762], ["Ge", 0.3271, 0.9192, 0.4149], ["O", 0.4352, 0.0846, 0.8262], ["O", 0.9192, 0.3283, 0.3607], ["O", 0.4838, 0.2702, 0.5757], ["O", 0.2732, 0.997, 0.6048], ["O", 0.2921, 0.9873, 0.2664], ["Si", 0.5973, 0.4548, 0.765], ["O", 0.4267, 0.8908, 0.6403], ["O", 0.7119, 0.2905, 0.5353], ["O", 0.5452, 0.0916, 0.3095], ["O", 0.8896, 0.3624, 0.8378], ["O", 0.3407, 0.9887, 0.921], ["Ge", 0.1076, 0.9013, 0.5851], ["O", 0.0227, 0.2564, 0.7828], ["Ge", 0.3345, 0.3016, 0.8229], ["O", 0.8267, 0.0016, 0.6375], ["O", 0.5775, 0.6011, 0.8603], ["O", 0.7479, 0.1031, 0.8048], ["O", 0.861, 0.0745, 0.2269], ["O", 0.0126, 0.002, 0.7496], ["Ge", 0.083, 0.5235, 0.5254], ["Si", 0.6352, 0.6171, 0.5762], ["Ge", 0.5455, 0.6542, 0.4771], ["O", 0.5197, 0.0452, 0.5608], ["Si", 0.1591, 0.7675, 0.7336], ["Si", 0.7306, 0.8517, 0.3166], ["O", 0.2764, 0.4643, 0.733], ["O", 0.0866, 0.247, 0.3227], ["O", 0.0001, 0.79, 0.311], ["Ge", 0.1056, 0.782, 0.4899], ["Ge", 0.4083, 0.3423, 0.6092], ["O", 0.7383, 0.9339, 0.7362], ["O", 0.9926, 0.7317, 0.5992], ["Ge", 0.9091, 0.6602, 0.2676], ["O", 0.0949, 0.5797, 0.8963], ["O", 0.5015, 0.3611, 0.8064], ["O", 0.3637, 0.8622, 0.363], ["O", 0.3994, 0.1055, 0.7292], ["O", 0.7664, 0.4212, 0.4429], ["O", 0.3734, 0.5393, 0.4654], ["Ge", 0.5555, 0.6738, 0.8104], ["O", 0.817, 0.2199, 0.6538], ["O", 0.1355, 0.5078, 0.3302], ["Ge", 0.8524, 0.8735, 0.7361], ["O", 0.6982, 0.719, 0.3472], ["Ge", 0.5815, 0.4445, 0.2473], ["O", 0.181, 0.7011, 0.5199], ["Ge", 0.2983, 0.1655, 0.3808], ["O", 0.7769, 0.1166, 0.5698], ["Ge", 0.4323, 0.1399, 0.2878], ["Ge", 0.586, 0.9532, 0.4501], ["O", 0.533, 0.1702, 0.6526], ["Si", 0.1732, 0.3977, 0.6897], ["O", 0.5232, 0.5166, 0.6141], ["O", 0.0319, 0.776, 0.2263], ["Ge", 0.2615, 0.5195, 0.7882], ["Ge", 0.0934, 0.1747, 0.751], ["O", 0.1776, 0.4544, 0.5463], ["O", 0.4964, 0.4544, 0.199], ["O", 0.6, 0.8745, 0.3154], ["O", 0.0095, 0.9641, 0.6074], ["Si", 0.1705, 0.3616, 0.5899], ["O", 0.1244, 0.0571, 0.3723], ["O", 0.9565, 0.4788, 0.5676], ["O", 0.7535, 0.5693, 0.2395], ["O", 0.5754, 0.5868, 0.7626], ["O", 0.6121, 0.8174, 0.4561], ["O", 0.4044, 0.6731, 0.7997], ["O", 0.0014, 0.6723, 0.7452], ["Ge", 0.9959, 0.5875, 0.6145], ["O", 0.8613, 0.9828, 0.3394], ["Si", 0.0748, 0.3567, 0.3543], ["O", 0.9805, 0.5853, 0.393], ["O", 0.2651, 0.2989, 0.5763], ["O", 0.6534, 0.61, 0.449], ["Ge", 0.9786, 0.4999, 0.343], ["H", 0.8117, 0.1138, 0.2133], ["H", 0.7949, 0.9002, 0.2439], ["H", 0.9552, 0.1355, 0.2201], ["H", 0.5173, 0.5467, 0.1938], ["H", 0.5891, 0.6553, 0.8874], ["H", 0.1041, 0.858, 0.8694], ["H", 0.1131, 0.5153, 0.9119], ["H", 0.162, 0.9006, 0.8189]]}, "definitions": "The barrier for holes is the channel's valence edge less the insulator's, and that for electrons is the insulator's conduction edge less the channel's. By our own rule, the glass's valence edge passes over one filled level for every 20 anions, which in oxides usually puts it 0.2 to 0.7 eV under the highest, and with nitrogen can put it further. Its conduction edge passes over up to as many empty levels that are spread over fewer than ten atoms.", "notes_on_the_results": {"caveats": ["The barriers rest on the dipoles of the film's faces, which the potential and the assumed amount of hydrogen set, and the standard errors leave that out. The potential feels no long-range field, and nothing keeps a film unpolarised. So a stack's barriers are for the film's middle, between faces whose own can differ by up to 1 eV in the stacks that count. An insulator that is grown on a sheet may meet it quite differently, and its screening of the sheet's gap isn't included."]}, "run_times": ["r²SCAN and HSE06 on the channel in our DFT code, 2 runs (3 to 12 atoms): 24 to 45 s each on 16 vCPUs (AMD EPYC, Intel Xeon).", "melt, quench and vibrations of the glass with PET-MAD, 6 runs (111 atoms): 1,515 to 1,641 s each on 4 vCPUs (AMD EPYC).", "r²SCAN relaxation of the glass in our DFT code, 6 runs (111 atoms): 100 to 684 s each on 16 vCPUs (AMD EPYC).", "levels of the glass in our DFT code, once with HSE06 and twice with dielectric-dependent PBE0, 6 runs (111 atoms): 326 to 715 s each on 16 vCPUs (AMD EPYC, Intel Xeon).", "melt and quench of the film with PET-MAD, 16 runs (150 atoms): 1,009 to 2,237 s each on 4 vCPUs (AMD EPYC, Intel Xeon).", "relaxation of the sheet on the film with PET-MAD and D3, 16 runs (186 atoms): 239 to 808 s each on 4 vCPUs (AMD EPYC, Intel Xeon).", "r²SCAN+rVV10 relaxation of the stack in our DFT code, 16 runs (186 atoms): 89 to 171 s each on 16 vCPUs (AMD EPYC, Intel Xeon)."]}